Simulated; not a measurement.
{"formula": "Co3Ni2", "space_group": "P4/mmm", "property": "Bader charges", "method": {"name": "r²SCAN, with Bader's analysis of the density", "program": "our DFT code", "known_error": "In our tests on over 100 crystals, our DFT code's and VASP's mean charges of an element differed by 0.01 e in the median, and by about 0.3 e at most, in perchlorates, where our DFT code's match a calculation with all the electrons."}, "notes": ["Sites are numbered by element in the order of the structure's list, and are given only where an element's atoms differ by 0.05 e or more.", "A Bader charge is not an oxidation state: in a salt it's usually smaller, and in an alloy it also counts how the atoms share the space.", "Our own script averages the atoms' charges, and gives any maximum of the density on a bond between two like atoms of a non-metal or metalloid to those atoms.", "Electrons between the atoms, as in an electride, count as an atom's unless the density has a maximum there.", "The remaining notes are on the crystal's structure and ground state.", "r²SCAN puts the magnetic metals Cr, Fe and Co too low in energy beside many of their compounds, so one that has been made can seem unstable, most of all where that element is among its competing phases.", "r²SCAN can give a metal moments that are too large, or that the real one lacks, and can choose the wrong order."], "values": {"mean_charges_e": {"Co": 0.1, "Ni": -0.15}, "charges_of_unlike_sites_e": {"Co1": 0.14, "Co2": -0.01, "Co3": 0.15, "Co4": 0.07}, "mean_basin_volumes_Å3": {"Co": 10.5, "Ni": 10.9}}, "structure": {"cell": {"a": 2.445, "c": 17.845}, "sites": [["Co", "1a", 0, 0, 0], ["Co", "1d", 0.5, 0.5, 0.5], ["Co", "2g", 0, 0, 0.2006], ["Co", "2g", 0, 0, 0.401], ["Ni", "2h", 0.5, 0.5, 0.1004], ["Ni", "2h", 0.5, 0.5, 0.3008]], "relaxed_in": "r²SCAN", "starting_structure": "a guess, made by putting other elements into another crystal's structure, and relaxing or resizing it with learned potentials"}, "ground_state": {"method": "r²SCAN", "program": "our DFT code", "energy_above_hull_meV_per_atom": 20, "magnetic_order": "ferromagnetic"}, "run_times": {"this_property": ["Our DFT code, r²SCAN single point with Bader charges (10 atoms, 784 k-points, spin-polarised): 2.1 min on 4 vCPUs (AMD EPYC)."]}}